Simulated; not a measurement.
{"series": "Dopants on 6.25% of the B sites of BAs (2.3×10²¹ cm⁻³)", "what_changes": "the dopant", "about": "These values are gathered from the members' own records, and the series may have further members that aren't given here. A pair of members is compared in the methods that have both. The methods disagree on it if two put it in opposite orders, each by more than any stated margin, and it's otherwise too close to tell if one is within that margin. Signs are counted likewise. A percentage is null where the mean size is within the margin. Agreement between methods doesn't show that they're right.", "quantities": [{"quantity": "free electrons for each dopant, with holes negative", "methods_and_checks": ["Plane-wave PAW calculations in VASP 6.6.1 (our patched build) of ordered supercells with the undoped lattice, on r²SCAN's structures (with rVV10 in a layered host), with no spin–orbit coupling. Our own script unfolds their bands onto the host's."], "members": [{"member": "Be", "note": "In HSE06, r²SCAN, TASK and LAK its effect on the Fermi level is uncertain.", "HSE06": -1.0, "r²SCAN": -1.0, "TASK": -1.0, "LAK": -1.0}, {"member": "C", "note": "In HSE06, r²SCAN, TASK and LAK its effect on the Fermi level is uncertain. In TASK and LAK it mixes so much with the band that its mass is rough.", "HSE06": 1.0, "r²SCAN": 1.0, "TASK": 1.0, "LAK": 1.0}, {"member": "Mg", "note": "In HSE06, r²SCAN, TASK and LAK its effect on the Fermi level is uncertain. In HSE06, r²SCAN, TASK and LAK it mixes so much with the band that its mass is rough.", "HSE06": -1.0, "r²SCAN": -1.0, "TASK": -1.0, "LAK": -1.0}, {"member": "Si", "note": "In HSE06, r²SCAN, TASK and LAK its effect on the Fermi level is uncertain.", "HSE06": 1.0, "r²SCAN": 1.0, "TASK": 1.0, "LAK": 1.0}, {"member": "Zn", "note": "In HSE06, r²SCAN, TASK and LAK its effect on the Fermi level is uncertain. In HSE06, r²SCAN, TASK and LAK it mixes so much with the band that its mass is rough.", "HSE06": -1.0, "r²SCAN": -1.0, "TASK": -1.0, "LAK": -1.0}, {"member": "Ge", "note": "In HSE06, r²SCAN, TASK and LAK its effect on the Fermi level is uncertain.", "HSE06": 1.0, "r²SCAN": 1.0, "TASK": 1.0, "LAK": 1.0}, {"member": "Cd", "note": "In HSE06 and LAK its carriers are neither clearly free nor clearly bound. In HSE06 and LAK a band edge isn't well defined.", "r²SCAN": -1.0, "TASK": -1.0}, {"member": "Sn", "note": "In HSE06, r²SCAN, TASK and LAK its effect on the Fermi level is uncertain.", "HSE06": 1.0, "r²SCAN": 1.0, "TASK": 1.0, "LAK": 1.0}], "agreement": {"margin": 0.15, "all methods": {"on_each_member's_sign": {"agree": 8, "disagree": 0}, "on_each_pair's_order": {"agree": 16, "disagree": 0, "too_close_to_tell": 12}}, "TASK against r²SCAN": {"on_each_member's_sign": {"agree": 8, "disagree": 0}, "on_each_pair's_order": {"agree": 16, "disagree": 0, "too_close_to_tell": 12}, "mean_difference": 0.0, "mean_absolute_difference_as_percent_of_the_mean_size": 0.0, "mean_absolute_difference_in_changes_between_members_as_percent_of_their_mean_size": 0.0}, "HSE06 against r²SCAN": {"on_each_member's_sign": {"agree": 7, "disagree": 0}, "on_each_pair's_order": {"agree": 12, "disagree": 0, "too_close_to_tell": 9}, "mean_difference": 0.0, "mean_absolute_difference_as_percent_of_the_mean_size": 0.0, "mean_absolute_difference_in_changes_between_members_as_percent_of_their_mean_size": 0.0}, "LAK against r²SCAN": {"on_each_member's_sign": {"agree": 7, "disagree": 0}, "on_each_pair's_order": {"agree": 12, "disagree": 0, "too_close_to_tell": 9}, "mean_difference": 0.0, "mean_absolute_difference_as_percent_of_the_mean_size": 0.0, "mean_absolute_difference_in_changes_between_members_as_percent_of_their_mean_size": 0.0}}}, {"quantity": "the change in the gap between the host's band edges, at the undoped lattice, in eV", "methods_and_checks": ["Plane-wave PAW calculations in VASP 6.6.1 (our patched build) of ordered supercells with the undoped lattice, on r²SCAN's structures (with rVV10 in a layered host), with no spin–orbit coupling. Our own script unfolds their bands onto the host's. None of these functionals has the carriers' dynamical screening, which narrows a real doped crystal's gap, and only the hybrid has part of their exchange. The gap's narrowing by carriers missed our check: for Si in β-Ga₂O₃ and Zn in GaAs, HSE06 gave only about 12% of that inferred from measurements, and the meta-GGAs about 5%. For 11 isovalent dopants in tetrahedral hosts and In₂O₃, HSE06's change of gap, with the lattice free, always had the measured sign, and a median error of 0.02 eV, or 18% (15 to 34% in the meta-GGAs). It missed our check on the differences between one host's dopants. The array's shape matters. For 147 dopants in two shapes of cell, scaled to one concentration, r²SCAN's change of gap differed by a median of 0.012 eV (28% of it), and for one in ten by over 0.04 eV, or more than its own size. The edges are the host's own, at Γ and at 0.80 of the way from Γ to X, and each is the mean of any states that the dopant splits, at one k-point of the cell. Its own states, a split-off one or another valley may lie further into the gap."], "members": [{"member": "Be", "note": "In HSE06, r²SCAN, TASK and LAK its effect on the Fermi level is uncertain.", "HSE06": -0.149, "r²SCAN": -0.065, "TASK": -0.065, "LAK": -0.078}, {"member": "C", "note": "In HSE06, r²SCAN, TASK and LAK its effect on the Fermi level is uncertain. In TASK and LAK it mixes so much with the band that its mass is rough.", "HSE06": -0.134, "r²SCAN": -0.083, "TASK": -0.125, "LAK": -0.104}, {"member": "Mg", "note": "In HSE06, r²SCAN, TASK and LAK its effect on the Fermi level is uncertain. In HSE06, r²SCAN, TASK and LAK it mixes so much with the band that its mass is rough.", "HSE06": -0.348, "r²SCAN": -0.251, "TASK": -0.23, "LAK": -0.283}, {"member": "Si", "note": "In HSE06, r²SCAN, TASK and LAK its effect on the Fermi level is uncertain.", "HSE06": -0.167, "r²SCAN": -0.113, "TASK": -0.13, "LAK": -0.122}, {"member": "Zn", "note": "In HSE06, r²SCAN, TASK and LAK its effect on the Fermi level is uncertain. In HSE06, r²SCAN, TASK and LAK it mixes so much with the band that its mass is rough.", "HSE06": -0.32, "r²SCAN": -0.232, "TASK": -0.227, "LAK": -0.272}, {"member": "Ge", "note": "In HSE06, r²SCAN, TASK and LAK its effect on the Fermi level is uncertain.", "HSE06": -0.206, "r²SCAN": -0.148, "TASK": -0.176, "LAK": -0.165}, {"member": "Cd", "note": "In HSE06 and LAK its carriers are neither clearly free nor clearly bound. In HSE06 and LAK a band edge isn't well defined.", "r²SCAN": -0.39, "TASK": -0.395}, {"member": "Sn", "note": "In HSE06, r²SCAN, TASK and LAK its effect on the Fermi level is uncertain.", "HSE06": -0.278, "r²SCAN": -0.215, "TASK": -0.256, "LAK": -0.253}], "agreement": {"margin": 0.01, "all methods": {"on_each_member's_sign": {"agree": 8, "disagree": 0}, "on_each_pair's_order": {"agree": 23, "disagree": 3, "too_close_to_tell": 2}}, "TASK against r²SCAN": {"on_each_member's_sign": {"agree": 8, "disagree": 0}, "on_each_pair's_order": {"agree": 24, "disagree": 2, "too_close_to_tell": 2}, "mean_difference": -0.0134, "mean_absolute_difference_as_percent_of_the_mean_size": 10.6, "mean_absolute_difference_in_changes_between_members_as_percent_of_their_mean_size": 21.7}, "HSE06 against r²SCAN": {"on_each_member's_sign": {"agree": 7, "disagree": 0}, "on_each_pair's_order": {"agree": 20, "disagree": 1}, "mean_difference": -0.0707, "mean_absolute_difference_as_percent_of_the_mean_size": 44.7, "mean_absolute_difference_in_changes_between_members_as_percent_of_their_mean_size": 24.2}, "LAK against r²SCAN": {"on_each_member's_sign": {"agree": 7, "disagree": 0}, "on_each_pair's_order": {"agree": 21, "disagree": 0}, "mean_difference": -0.0243, "mean_absolute_difference_as_percent_of_the_mean_size": 15.4, "mean_absolute_difference_in_changes_between_members_as_percent_of_their_mean_size": 16.5}}}, {"quantity": "the change in the gap once the lattice is free, in eV", "methods_and_checks": ["Plane-wave PAW calculations in VASP 6.6.1 (our patched build) of ordered supercells with the undoped lattice, on r²SCAN's structures (with rVV10 in a layered host), with no spin–orbit coupling. Our own script unfolds their bands onto the host's. None of these functionals has the carriers' dynamical screening, which narrows a real doped crystal's gap, and only the hybrid has part of their exchange. The gap's narrowing by carriers missed our check: for Si in β-Ga₂O₃ and Zn in GaAs, HSE06 gave only about 12% of that inferred from measurements, and the meta-GGAs about 5%. For 11 isovalent dopants in tetrahedral hosts and In₂O₃, HSE06's change of gap, with the lattice free, always had the measured sign, and a median error of 0.02 eV, or 18% (15 to 34% in the meta-GGAs). It missed our check on the differences between one host's dopants. The array's shape matters. For 147 dopants in two shapes of cell, scaled to one concentration, r²SCAN's change of gap differed by a median of 0.012 eV (28% of it), and for one in ten by over 0.04 eV, or more than its own size. The edges are the host's own, at Γ and at 0.80 of the way from Γ to X, and each is the mean of any states that the dopant splits, at one k-point of the cell. Its own states, a split-off one or another valley may lie further into the gap. To that is added the undoped host's change of gap, in r²SCAN, under the strain that would free the doped cell."], "members": [{"member": "Be", "note": "In HSE06, r²SCAN, TASK and LAK its effect on the Fermi level is uncertain.", "HSE06": -0.137, "r²SCAN": -0.052, "TASK": -0.053, "LAK": -0.066}, {"member": "C", "note": "In HSE06, r²SCAN, TASK and LAK its effect on the Fermi level is uncertain. In TASK and LAK it mixes so much with the band that its mass is rough.", "HSE06": -0.14, "r²SCAN": -0.089, "TASK": -0.132, "LAK": -0.111}, {"member": "Mg", "note": "In HSE06, r²SCAN, TASK and LAK its effect on the Fermi level is uncertain. In HSE06, r²SCAN, TASK and LAK it mixes so much with the band that its mass is rough.", "HSE06": -0.301, "r²SCAN": -0.204, "TASK": -0.183, "LAK": -0.236}, {"member": "Si", "note": "In HSE06, r²SCAN, TASK and LAK its effect on the Fermi level is uncertain.", "HSE06": -0.136, "r²SCAN": -0.082, "TASK": -0.099, "LAK": -0.091}, {"member": "Zn", "note": "In HSE06, r²SCAN, TASK and LAK its effect on the Fermi level is uncertain. In HSE06, r²SCAN, TASK and LAK it mixes so much with the band that its mass is rough.", "HSE06": -0.286, "r²SCAN": -0.199, "TASK": -0.194, "LAK": -0.239}, {"member": "Ge", "note": "In HSE06, r²SCAN, TASK and LAK its effect on the Fermi level is uncertain.", "HSE06": -0.168, "r²SCAN": -0.111, "TASK": -0.138, "LAK": -0.128}, {"member": "Cd", "note": "In HSE06 and LAK its carriers are neither clearly free nor clearly bound. In HSE06 and LAK a band edge isn't well defined.", "r²SCAN": -0.337, "TASK": -0.343}, {"member": "Sn", "note": "In HSE06, r²SCAN, TASK and LAK its effect on the Fermi level is uncertain.", "HSE06": -0.219, "r²SCAN": -0.156, "TASK": -0.198, "LAK": -0.195}], "agreement": {"margin": 0.01, "all methods": {"on_each_member's_sign": {"agree": 8, "disagree": 0}, "on_each_pair's_order": {"agree": 21, "disagree": 2, "too_close_to_tell": 5}}, "TASK against r²SCAN": {"on_each_member's_sign": {"agree": 8, "disagree": 0}, "on_each_pair's_order": {"agree": 23, "disagree": 1, "too_close_to_tell": 4}, "mean_difference": -0.0138, "mean_absolute_difference_as_percent_of_the_mean_size": 13.2, "mean_absolute_difference_in_changes_between_members_as_percent_of_their_mean_size": 25.9}, "HSE06 against r²SCAN": {"on_each_member's_sign": {"agree": 7, "disagree": 0}, "on_each_pair's_order": {"agree": 17, "disagree": 0, "too_close_to_tell": 4}, "mean_difference": -0.0706, "mean_absolute_difference_as_percent_of_the_mean_size": 55.3, "mean_absolute_difference_in_changes_between_members_as_percent_of_their_mean_size": 30.6}, "LAK against r²SCAN": {"on_each_member's_sign": {"agree": 7, "disagree": 0}, "on_each_pair's_order": {"agree": 19, "disagree": 0, "too_close_to_tell": 2}, "mean_difference": -0.0247, "mean_absolute_difference_as_percent_of_the_mean_size": 19.4, "mean_absolute_difference_in_changes_between_members_as_percent_of_their_mean_size": 20.9}}}, {"quantity": "the Fermi level's depth into the valence band, in eV", "methods_and_checks": ["Plane-wave PAW calculations in VASP 6.6.1 (our patched build) of ordered supercells with the undoped lattice, on r²SCAN's structures (with rVV10 in a layered host), with no spin–orbit coupling. Our own script unfolds their bands onto the host's. The rise of the absorption edge, or of the Fermi level over the valence edge, missed our check: for 10 donors in oxides and GaN, HSE06's was always above the measured one, by a median of 0.24 eV, or 82%, and the meta-GGAs' by 0.23 to 0.29 eV. It had the right order in 39 of the 41 pairs of one lab's samples that differ by over 0.05 eV. Between two shapes of cell, for 120 donors and acceptors in r²SCAN, the dopant's effect on the Fermi level differed by a median of 0.006 eV (2% of its depth), and for one in ten by over 0.04 eV (9%). Its effect on the mass differed by under 4% of the mass for nine in ten."], "members": [{"member": "Be", "note": "In HSE06, r²SCAN, TASK and LAK its effect on the Fermi level is uncertain.", "HSE06": 0.57, "r²SCAN": 0.556, "TASK": 0.626, "LAK": 0.546}, {"member": "Mg", "note": "In HSE06, r²SCAN, TASK and LAK its effect on the Fermi level is uncertain. In HSE06, r²SCAN, TASK and LAK it mixes so much with the band that its mass is rough.", "HSE06": 0.486, "r²SCAN": 0.474, "TASK": 0.535, "LAK": 0.458}, {"member": "Zn", "note": "In HSE06, r²SCAN, TASK and LAK its effect on the Fermi level is uncertain. In HSE06, r²SCAN, TASK and LAK it mixes so much with the band that its mass is rough.", "HSE06": 0.533, "r²SCAN": 0.522, "TASK": 0.589, "LAK": 0.505}], "agreement": {"margin": 0.03, "all methods": {"on_each_member's_sign": {"agree": 3, "disagree": 0}, "on_each_pair's_order": {"agree": 3, "disagree": 0}}, "r²SCAN against HSE06": {"on_each_member's_sign": {"agree": 3, "disagree": 0}, "on_each_pair's_order": {"agree": 3, "disagree": 0}, "mean_difference": -0.0123, "mean_absolute_difference_as_percent_of_the_mean_size": 2.3, "mean_absolute_difference_in_changes_between_members_as_percent_of_their_mean_size": 3.6}, "TASK against HSE06": {"on_each_member's_sign": {"agree": 3, "disagree": 0}, "on_each_pair's_order": {"agree": 3, "disagree": 0}, "mean_difference": 0.0537, "mean_absolute_difference_as_percent_of_the_mean_size": 10.1, "mean_absolute_difference_in_changes_between_members_as_percent_of_their_mean_size": 8.3}, "LAK against HSE06": {"on_each_member's_sign": {"agree": 3, "disagree": 0}, "on_each_pair's_order": {"agree": 3, "disagree": 0}, "mean_difference": -0.0267, "mean_absolute_difference_as_percent_of_the_mean_size": 5.0, "mean_absolute_difference_in_changes_between_members_as_percent_of_their_mean_size": 4.8}}}, {"quantity": "the holes' optical mass, in free electron masses", "methods_and_checks": ["Plane-wave PAW calculations in VASP 6.6.1 (our patched build) of ordered supercells with the undoped lattice, on r²SCAN's structures (with rVV10 in a layered host), with no spin–orbit coupling. Our own script unfolds their bands onto the host's. The masses missed our check against measured plasma energies: for 10 pairs of host and dopant, HSE06's median error was 32%, and the meta-GGAs' 19 to 34%. In HSE06, Mo in In₂O₃ got no mass, and counts as a miss. P in Ge was within 1%, Sn in In₂O₃ about 10% too light, C in GaAs 45% too heavy, and Nb in SrTiO₃ 65% too light. Two labs' masses for Al in ZnO themselves differ by a factor of 1.8. Between two shapes of cell, for 120 donors and acceptors in r²SCAN, the dopant's effect on the Fermi level differed by a median of 0.006 eV (2% of its depth), and for one in ten by over 0.04 eV (9%). Its effect on the mass differed by under 4% of the mass for nine in ten."], "members": [{"member": "Be", "note": "In HSE06, r²SCAN, TASK and LAK its effect on the Fermi level is uncertain.", "HSE06": 0.375, "r²SCAN": 0.383, "TASK": 0.347, "LAK": 0.392}, {"member": "Mg", "note": "In HSE06, r²SCAN, TASK and LAK its effect on the Fermi level is uncertain. In HSE06, r²SCAN, TASK and LAK it mixes so much with the band that its mass is rough.", "HSE06": 0.418, "r²SCAN": 0.43, "TASK": 0.391, "LAK": 0.443}, {"member": "Zn", "note": "In HSE06, r²SCAN, TASK and LAK its effect on the Fermi level is uncertain. In HSE06, r²SCAN, TASK and LAK it mixes so much with the band that its mass is rough.", "HSE06": 0.382, "r²SCAN": 0.391, "TASK": 0.354, "LAK": 0.402}], "agreement": {"margin": 0.03, "all methods": {"on_each_member's_sign": {"agree": 3, "disagree": 0}, "on_each_pair's_order": {"agree": 2, "disagree": 0, "too_close_to_tell": 1}}, "r²SCAN against HSE06": {"on_each_member's_sign": {"agree": 3, "disagree": 0}, "on_each_pair's_order": {"agree": 2, "disagree": 0, "too_close_to_tell": 1}, "mean_difference": 0.00967, "mean_absolute_difference_as_percent_of_the_mean_size": 2.5, "mean_absolute_difference_in_changes_between_members_as_percent_of_their_mean_size": null}, "TASK against HSE06": {"on_each_member's_sign": {"agree": 3, "disagree": 0}, "on_each_pair's_order": {"agree": 2, "disagree": 0, "too_close_to_tell": 1}, "mean_difference": -0.0277, "mean_absolute_difference_as_percent_of_the_mean_size": 7.1, "mean_absolute_difference_in_changes_between_members_as_percent_of_their_mean_size": null}, "LAK against HSE06": {"on_each_member's_sign": {"agree": 3, "disagree": 0}, "on_each_pair's_order": {"agree": 2, "disagree": 0, "too_close_to_tell": 1}, "mean_difference": 0.0207, "mean_absolute_difference_as_percent_of_the_mean_size": 5.3, "mean_absolute_difference_in_changes_between_members_as_percent_of_their_mean_size": null}}}, {"quantity": "the holes' optical mass over that of the undoped host's rigid bands with as many, less one, in %", "methods_and_checks": ["Plane-wave PAW calculations in VASP 6.6.1 (our patched build) of ordered supercells with the undoped lattice, on r²SCAN's structures (with rVV10 in a layered host), with no spin–orbit coupling. Our own script unfolds their bands onto the host's. Between two shapes of cell, for 120 donors and acceptors in r²SCAN, the dopant's effect on the Fermi level differed by a median of 0.006 eV (2% of its depth), and for one in ten by over 0.04 eV (9%). Its effect on the mass differed by under 4% of the mass for nine in ten."], "members": [{"member": "Be", "note": "In HSE06, r²SCAN, TASK and LAK its effect on the Fermi level is uncertain.", "HSE06": 0.0, "r²SCAN": 2.0, "TASK": 2.0, "LAK": 2.0}, {"member": "Mg", "note": "In HSE06, r²SCAN, TASK and LAK its effect on the Fermi level is uncertain. In HSE06, r²SCAN, TASK and LAK it mixes so much with the band that its mass is rough.", "HSE06": 11.0, "r²SCAN": 14.0, "TASK": 15.0, "LAK": 15.0}, {"member": "Zn", "note": "In HSE06, r²SCAN, TASK and LAK its effect on the Fermi level is uncertain. In HSE06, r²SCAN, TASK and LAK it mixes so much with the band that its mass is rough.", "HSE06": 1.0, "r²SCAN": 4.0, "TASK": 4.0, "LAK": 5.0}], "agreement": {"margin": 8.0, "all methods": {"on_each_member's_sign": {"agree": 1, "disagree": 0, "too_close_to_tell": 2}, "on_each_pair's_order": {"agree": 2, "disagree": 0, "too_close_to_tell": 1}}, "r²SCAN against HSE06": {"on_each_member's_sign": {"agree": 1, "disagree": 0, "too_close_to_tell": 2}, "on_each_pair's_order": {"agree": 2, "disagree": 0, "too_close_to_tell": 1}, "mean_difference": 2.67, "mean_absolute_difference_as_percent_of_the_mean_size": null, "mean_absolute_difference_in_changes_between_members_as_percent_of_their_mean_size": null}, "TASK against HSE06": {"on_each_member's_sign": {"agree": 1, "disagree": 0, "too_close_to_tell": 2}, "on_each_pair's_order": {"agree": 2, "disagree": 0, "too_close_to_tell": 1}, "mean_difference": 3.0, "mean_absolute_difference_as_percent_of_the_mean_size": null, "mean_absolute_difference_in_changes_between_members_as_percent_of_their_mean_size": null}, "LAK against HSE06": {"on_each_member's_sign": {"agree": 1, "disagree": 0, "too_close_to_tell": 2}, "on_each_pair's_order": {"agree": 2, "disagree": 0, "too_close_to_tell": 1}, "mean_difference": 3.33, "mean_absolute_difference_as_percent_of_the_mean_size": null, "mean_absolute_difference_in_changes_between_members_as_percent_of_their_mean_size": null}}}, {"quantity": "the lattice's mean linear strain over the dopants' density, in Å³", "methods_and_checks": ["r²SCAN in VASP 6.6.1 (our patched build): the stress of an ordered supercell, relaxed at the undoped lattice, over the host's stiffness. Against measured lattices, for 17 dopants in Si, Ge, diamond, GaAs, GaSb and two oxides, the median error in the strain over the dopants' density was 0.25 Å³, or 9%, with every sign right, which passed our check. In those oxides, Nb's in SrTiO₃ was 1% too large, and Sn's in In₂O₃ 37% too small. It has no layered host."], "members": [{"member": "Be", "note": "In HSE06, r²SCAN, TASK and LAK its effect on the Fermi level is uncertain.", "r²SCAN": 1.78}, {"member": "C", "note": "In HSE06, r²SCAN, TASK and LAK its effect on the Fermi level is uncertain. In TASK and LAK it mixes so much with the band that its mass is rough.", "r²SCAN": -0.92}, {"member": "Mg", "note": "In HSE06, r²SCAN, TASK and LAK its effect on the Fermi level is uncertain. In HSE06, r²SCAN, TASK and LAK it mixes so much with the band that its mass is rough.", "r²SCAN": 6.55}, {"member": "Si", "note": "In HSE06, r²SCAN, TASK and LAK its effect on the Fermi level is uncertain.", "r²SCAN": 4.36}, {"member": "Zn", "note": "In HSE06, r²SCAN, TASK and LAK its effect on the Fermi level is uncertain. In HSE06, r²SCAN, TASK and LAK it mixes so much with the band that its mass is rough.", "r²SCAN": 4.64}, {"member": "Ge", "note": "In HSE06, r²SCAN, TASK and LAK its effect on the Fermi level is uncertain.", "r²SCAN": 5.19}, {"member": "Cd", "note": "In HSE06 and LAK its carriers are neither clearly free nor clearly bound. In HSE06 and LAK a band edge isn't well defined.", "r²SCAN": 7.34}, {"member": "Sn", "note": "In HSE06, r²SCAN, TASK and LAK its effect on the Fermi level is uncertain.", "r²SCAN": 8.14}]}, {"quantity": "the scattering potential for holes, in eV Å³", "methods_and_checks": ["Plane-wave PAW calculations in VASP 6.6.1 (our patched build) of ordered supercells with the undoped lattice, on r²SCAN's structures (with rVV10 in a layered host), with no spin–orbit coupling. Our own script unfolds their bands onto the host's. The array folds host states near the valence edge onto each other, and the dopant's self-consistent potential mixes them. The scattering potential is the root-mean-square matrix element between those that first become nearly level, about 0.52 eV from the edge and 0.93 Å⁻¹ apart, times the cell's volume. Where a second band is nearly level at the same wavevector, the mean includes the element with it too, which may be zero by symmetry. In the Born approximation the rate of scattering between them goes as its square. It isn't a mobility, and says nothing of scattering between other states. It's left out where the dopant mixes them strongly with further levels. It hasn't been checked against measurements."], "members": [{"member": "Be", "note": "In HSE06, r²SCAN, TASK and LAK its effect on the Fermi level is uncertain.", "HSE06": 83.0, "r²SCAN": 75.0, "TASK": 78.0, "LAK": 79.0}, {"member": "Mg", "note": "In HSE06, r²SCAN, TASK and LAK its effect on the Fermi level is uncertain. In HSE06, r²SCAN, TASK and LAK it mixes so much with the band that its mass is rough.", "HSE06": 160.0, "r²SCAN": 140.0, "TASK": 150.0, "LAK": 150.0}, {"member": "Zn", "note": "In HSE06, r²SCAN, TASK and LAK its effect on the Fermi level is uncertain. In HSE06, r²SCAN, TASK and LAK it mixes so much with the band that its mass is rough.", "HSE06": 140.0, "r²SCAN": 130.0, "TASK": 140.0, "LAK": 140.0}, {"member": "Cd", "note": "In HSE06 and LAK its carriers are neither clearly free nor clearly bound. In HSE06 and LAK a band edge isn't well defined.", "r²SCAN": 170.0, "TASK": 180.0}], "agreement": {"margin": 10.0, "all methods": {"on_each_member's_sign": {"agree": 4, "disagree": 0}, "on_each_pair's_order": {"agree": 5, "disagree": 0, "too_close_to_tell": 1}}, "TASK against r²SCAN": {"on_each_member's_sign": {"agree": 4, "disagree": 0}, "on_each_pair's_order": {"agree": 5, "disagree": 0, "too_close_to_tell": 1}, "mean_difference": 8.25, "mean_absolute_difference_as_percent_of_the_mean_size": 6.4, "mean_absolute_difference_in_changes_between_members_as_percent_of_their_mean_size": 7.1}, "HSE06 against r²SCAN": {"on_each_member's_sign": {"agree": 3, "disagree": 0}, "on_each_pair's_order": {"agree": 2, "disagree": 0, "too_close_to_tell": 1}, "mean_difference": 12.7, "mean_absolute_difference_as_percent_of_the_mean_size": 11.0, "mean_absolute_difference_in_changes_between_members_as_percent_of_their_mean_size": 18.5}, "LAK against r²SCAN": {"on_each_member's_sign": {"agree": 3, "disagree": 0}, "on_each_pair's_order": {"agree": 2, "disagree": 0, "too_close_to_tell": 1}, "mean_difference": 8.0, "mean_absolute_difference_as_percent_of_the_mean_size": 7.0, "mean_absolute_difference_in_changes_between_members_as_percent_of_their_mean_size": 9.2}}}, {"quantity": "the Fermi level's depth into the conduction band, in eV", "methods_and_checks": ["Plane-wave PAW calculations in VASP 6.6.1 (our patched build) of ordered supercells with the undoped lattice, on r²SCAN's structures (with rVV10 in a layered host), with no spin–orbit coupling. Our own script unfolds their bands onto the host's. The rise of the absorption edge, or of the Fermi level over the valence edge, missed our check: for 10 donors in oxides and GaN, HSE06's was always above the measured one, by a median of 0.24 eV, or 82%, and the meta-GGAs' by 0.23 to 0.29 eV. It had the right order in 39 of the 41 pairs of one lab's samples that differ by over 0.05 eV. Between two shapes of cell, for 120 donors and acceptors in r²SCAN, the dopant's effect on the Fermi level differed by a median of 0.006 eV (2% of its depth), and for one in ten by over 0.04 eV (9%). Its effect on the mass differed by under 4% of the mass for nine in ten."], "members": [{"member": "C", "note": "In HSE06, r²SCAN, TASK and LAK its effect on the Fermi level is uncertain. In TASK and LAK it mixes so much with the band that its mass is rough.", "HSE06": 0.426, "TASK": 0.423, "LAK": 0.398}, {"member": "Si", "note": "In HSE06, r²SCAN, TASK and LAK its effect on the Fermi level is uncertain.", "HSE06": 0.46, "TASK": 0.468, "LAK": 0.437}, {"member": "Ge", "note": "In HSE06, r²SCAN, TASK and LAK its effect on the Fermi level is uncertain.", "HSE06": 0.453, "TASK": 0.462, "LAK": 0.434}, {"member": "Sn", "note": "In HSE06, r²SCAN, TASK and LAK its effect on the Fermi level is uncertain.", "HSE06": 0.451, "TASK": 0.461, "LAK": 0.432}]}, {"quantity": "the electrons' optical mass, in free electron masses", "methods_and_checks": ["Plane-wave PAW calculations in VASP 6.6.1 (our patched build) of ordered supercells with the undoped lattice, on r²SCAN's structures (with rVV10 in a layered host), with no spin–orbit coupling. Our own script unfolds their bands onto the host's. The masses missed our check against measured plasma energies: for 10 pairs of host and dopant, HSE06's median error was 32%, and the meta-GGAs' 19 to 34%. In HSE06, Mo in In₂O₃ got no mass, and counts as a miss. P in Ge was within 1%, Sn in In₂O₃ about 10% too light, C in GaAs 45% too heavy, and Nb in SrTiO₃ 65% too light. Two labs' masses for Al in ZnO themselves differ by a factor of 1.8. Between two shapes of cell, for 120 donors and acceptors in r²SCAN, the dopant's effect on the Fermi level differed by a median of 0.006 eV (2% of its depth), and for one in ten by over 0.04 eV (9%). Its effect on the mass differed by under 4% of the mass for nine in ten."], "members": [{"member": "C", "note": "In HSE06, r²SCAN, TASK and LAK its effect on the Fermi level is uncertain. In TASK and LAK it mixes so much with the band that its mass is rough.", "HSE06": 0.419, "r²SCAN": 0.444, "TASK": 0.435, "LAK": 0.467}, {"member": "Si", "note": "In HSE06, r²SCAN, TASK and LAK its effect on the Fermi level is uncertain.", "HSE06": 0.387, "r²SCAN": 0.405, "TASK": 0.389, "LAK": 0.421}, {"member": "Ge", "note": "In HSE06, r²SCAN, TASK and LAK its effect on the Fermi level is uncertain.", "HSE06": 0.384, "r²SCAN": 0.402, "TASK": 0.385, "LAK": 0.417}, {"member": "Sn", "note": "In HSE06, r²SCAN, TASK and LAK its effect on the Fermi level is uncertain.", "HSE06": 0.393, "r²SCAN": 0.411, "TASK": 0.392, "LAK": 0.425}], "agreement": {"margin": 0.03, "all methods": {"on_each_member's_sign": {"agree": 4, "disagree": 0}, "on_each_pair's_order": {"agree": 2, "disagree": 0, "too_close_to_tell": 4}}, "r²SCAN against HSE06": {"on_each_member's_sign": {"agree": 4, "disagree": 0}, "on_each_pair's_order": {"agree": 2, "disagree": 0, "too_close_to_tell": 4}, "mean_difference": 0.0198, "mean_absolute_difference_as_percent_of_the_mean_size": 5.0, "mean_absolute_difference_in_changes_between_members_as_percent_of_their_mean_size": null}, "TASK against HSE06": {"on_each_member's_sign": {"agree": 4, "disagree": 0}, "on_each_pair's_order": {"agree": 2, "disagree": 0, "too_close_to_tell": 4}, "mean_difference": 0.0045, "mean_absolute_difference_as_percent_of_the_mean_size": 1.3, "mean_absolute_difference_in_changes_between_members_as_percent_of_their_mean_size": null}, "LAK against HSE06": {"on_each_member's_sign": {"agree": 4, "disagree": 0}, "on_each_pair's_order": {"agree": 2, "disagree": 0, "too_close_to_tell": 4}, "mean_difference": 0.0367, "mean_absolute_difference_as_percent_of_the_mean_size": 9.3, "mean_absolute_difference_in_changes_between_members_as_percent_of_their_mean_size": null}}}, {"quantity": "the electrons' optical mass over that of the undoped host's rigid bands with as many, less one, in %", "methods_and_checks": ["Plane-wave PAW calculations in VASP 6.6.1 (our patched build) of ordered supercells with the undoped lattice, on r²SCAN's structures (with rVV10 in a layered host), with no spin–orbit coupling. Our own script unfolds their bands onto the host's. Between two shapes of cell, for 120 donors and acceptors in r²SCAN, the dopant's effect on the Fermi level differed by a median of 0.006 eV (2% of its depth), and for one in ten by over 0.04 eV (9%). Its effect on the mass differed by under 4% of the mass for nine in ten."], "members": [{"member": "C", "note": "In HSE06, r²SCAN, TASK and LAK its effect on the Fermi level is uncertain. In TASK and LAK it mixes so much with the band that its mass is rough.", "HSE06": 7.0, "r²SCAN": 10.0, "TASK": 13.0, "LAK": 12.0}, {"member": "Si", "note": "In HSE06, r²SCAN, TASK and LAK its effect on the Fermi level is uncertain.", "HSE06": -1.0, "r²SCAN": 1.0, "TASK": 1.0, "LAK": 1.0}, {"member": "Ge", "note": "In HSE06, r²SCAN, TASK and LAK its effect on the Fermi level is uncertain.", "HSE06": -2.0, "r²SCAN": 0.0, "TASK": 0.0, "LAK": 0.0}, {"member": "Sn", "note": "In HSE06, r²SCAN, TASK and LAK its effect on the Fermi level is uncertain.", "HSE06": 1.0, "r²SCAN": 2.0, "TASK": 1.0, "LAK": 2.0}], "agreement": {"margin": 8.0, "all methods": {"on_each_member's_sign": {"agree": 0, "disagree": 0, "too_close_to_tell": 4}, "on_each_pair's_order": {"agree": 1, "disagree": 0, "too_close_to_tell": 5}}, "r²SCAN against HSE06": {"on_each_member's_sign": {"agree": 0, "disagree": 0, "too_close_to_tell": 4}, "on_each_pair's_order": {"agree": 1, "disagree": 0, "too_close_to_tell": 5}, "mean_difference": 2.0, "mean_absolute_difference_as_percent_of_the_mean_size": null, "mean_absolute_difference_in_changes_between_members_as_percent_of_their_mean_size": null}, "TASK against HSE06": {"on_each_member's_sign": {"agree": 0, "disagree": 0, "too_close_to_tell": 4}, "on_each_pair's_order": {"agree": 1, "disagree": 0, "too_close_to_tell": 5}, "mean_difference": 2.5, "mean_absolute_difference_as_percent_of_the_mean_size": null, "mean_absolute_difference_in_changes_between_members_as_percent_of_their_mean_size": null}, "LAK against HSE06": {"on_each_member's_sign": {"agree": 0, "disagree": 0, "too_close_to_tell": 4}, "on_each_pair's_order": {"agree": 1, "disagree": 0, "too_close_to_tell": 5}, "mean_difference": 2.5, "mean_absolute_difference_as_percent_of_the_mean_size": null, "mean_absolute_difference_in_changes_between_members_as_percent_of_their_mean_size": null}}}]}